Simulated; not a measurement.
{"title": "Dissociative adsorption, on bare TiN(100): MoCl₅ dissociates at its bond to Cl", "sort": "dissociative adsorption", "process": "Steps of this sort occur in chemical vapour and atomic layer deposition. These molecules and this surface are one of many combinations that were calculated for comparison, and need not be a working process.", "equation": "MoCl₅ → MoCl₄* + Cl*", "notation": "A star marks what is bound to the surface.", "surface": "bare TiN(100)", "molecules": ["MoCl₅, molybdenum pentachloride"], "series": [{"series": "on several surfaces: MoCl₅ dissociates at its bond to Cl", "what_changes": "the surface", "here": "bare TiN(100)"}, {"series": "on bare TiN(100): MCl₅ dissociates at its bond to Cl", "what_changes": "the central atom M", "here": "Mo"}, {"series": "on bare TiN(100): a precursor of Mo dissociates at its bond to Cl", "what_changes": "the rest of the precursor", "here": "MoCl₅"}], "method": {"slab": "The slab was cut from the bulk crystal, with 4 atomic layers. The lowest 2 are held at the bulk's places. The cell has r²SCAN+rVV10's own lattice constants. For this record DFT relaxed all but the 52 held atoms of the slab's 104 (Ti₅₂N₅₂), in a periodic cell of 10.77 by 10.77 Å at 90° (1.16 nm²) that is 22.5 Å high.", "dft": "Plane-wave PAW DFT in our DFT code, with a cutoff of 510 eV (around which the plane waves fade out), a 3×3 mesh of k-points centred on Γ, Gaussian smearing of 0.2 eV and a dipole correction. Each gas is one molecule in a box, at the same cutoff. Structures were converged on r²SCAN+rVV10's own forces, to 0.03 eV/Å unless a doubt says otherwise, by our optimiser, in which a learned potential only chooses the next point. Each energy is then a single point with a search for lower electronic states, magnetic ones included. The values in rev-vdW-DF2 and RPBE are such single points on r²SCAN+rVV10's structures, and not those methods' own minima or saddles. RPBE has no dispersion term, so can put a state that dispersion binds, as it does a large adsorbed molecule, far too high.", "search": "Paths were searched with the potential PET-MAD (PET-MAD-S 1.6, learned from r²SCAN without spin), with D3(BJ) added. From 8 choices of reacting atoms it relaxed 224 poses with the bonds half made, tried to climb from 32 of them to saddles, and drove the bonds from 20 other starts, and found 24 paths, repeats included. The choices were of these sorts: with the molecule's Mo brought to an N atom bonded to five Ti, and its Cl to a Ti atom bonded to five N; over one Ti atom; with the molecule's Mo brought to a Ti atom bonded to five N, and its Cl to a Ti atom bonded to five N; with only the ligand brought to a Ti atom bonded to five N. A second learned potential made 171 further searches for saddles and relaxed 200 poses of the adsorbed gas. The path that is given began as the second potential's proposal. 10 of the lowest paths were then tried in DFT. The record gives one that runs downhill from the gas if there is one, and otherwise the lowest, preferring those without side reactions. Each saddle has a negative curvature in DFT, and was followed down on both sides. A lower path, or another reaction altogether, may exist. Any barrier between the gas and the path's start wasn't searched for in DFT.", "zero_point_terms": "They are harmonic, from the vibrations of 12 atoms at and around the reacting bonds, with all the others held. Each is for r²SCAN+rVV10's own states, and needn't suit a method whose value is between others."}, "known_errors": ["This sort of step missed our check against measurements. Against 10 barriers from the gas to the dissociation of H₂, CH₄ and NH₃ on elemental metals, derived from experiments, r²SCAN+rVV10 was off by 0.34 eV on average (55% of their mean size), and too low in 9. Of 24 differences over 0.3 eV between those cases, r²SCAN+rVV10 had the right sign in 24, and was off by 0.26 eV (35%) on average. Most of the references are for a rigid face, where ours relaxes. That of H₂ on Ru is on the way in from the gas, where ours is a later saddle. No precursor was checked.", "In 97 random steps of this kind, searched with one potential, a second search with twice the tries found a path more than 0.1 eV lower, or one with no barrier, in 16, where barriers averaged 0.9 eV. Three slower ones hadn't ended, and neither search can find a mechanism that wasn't among its routes.", "On our structures, mostly of non-metals, VASP's single points repeated 133 of r²SCAN+rVV10's barriers to 0.008 eV on average (1% of their mean size), and 159 reaction energies to 0.012 eV (1%). A finer k-mesh moved such values by under 0.01 eV on average (under 1%), and by 0.17 eV at most.", "Reactions weren't tested so.", "Energies are electronic ones, extrapolated to no smearing, with no zero-point, thermal or entropy terms and no spin–orbit coupling. They hold for this slab and coverage, and the slab's size wasn't varied for this case."], "doubts": ["Some of these results are doubtful; see the notes after them."], "reacting_bonds": {"site_and_mechanism": "with only the ligand brought to a Ti atom bonded to five N", "bonds_to_break": ["Mo105–Cl106"], "pairs_that_the_search_drew_together": ["Cl106–Ti90"]}, "outcome": "One saddle was found on the path.", "values": [{"quantity": "barrier", "definition": "The energy of the saddle less that of the path's start.", "eV": {"r²SCAN+rVV10": 0.94, "rev-vdW-DF2": 0.87, "RPBE": 0.89}, "agreement": "The slab's 2 methods with dispersion span 0.07 eV, or 7% of r²SCAN+rVV10's value.", "zero_point_term_to_add_eV": {"r²SCAN+rVV10": -0.01}}, {"quantity": "saddle's energy from the gas", "definition": "The energy of the saddle less that of the reactants apart. It's negative where the saddle lies below the gas's level.", "eV": {"r²SCAN+rVV10": -5.63, "rev-vdW-DF2": -4.83, "RPBE": -2.97}, "agreement": "The slab's 2 methods with dispersion agree on the sign, and span 0.80 eV, or 14% of r²SCAN+rVV10's value. RPBE, without dispersion, has the same sign as r²SCAN+rVV10.", "zero_point_term_to_add_eV": {"r²SCAN+rVV10": 0.04}}, {"quantity": "reverse barrier", "definition": "The energy of the saddle less that of the path's end.", "eV": {"r²SCAN+rVV10": 1.16, "rev-vdW-DF2": 1.14, "RPBE": 1.0}, "agreement": "The slab's 2 methods with dispersion span 0.02 eV, or 2% of r²SCAN+rVV10's value.", "zero_point_term_to_add_eV": {"r²SCAN+rVV10": -0.01}}, {"quantity": "adsorption energy", "definition": "The energy of the path's start less that of the reactants apart. It's negative where the gas binds, before it reacts. Only places near the reacting sites were searched.", "eV": {"r²SCAN+rVV10": -6.57, "rev-vdW-DF2": -5.7, "RPBE": -3.86}, "agreement": "The slab's 2 methods with dispersion agree on the sign, and span 0.87 eV, or 13% of r²SCAN+rVV10's value. RPBE, without dispersion, has the same sign as r²SCAN+rVV10.", "zero_point_term_to_add_eV": {"r²SCAN+rVV10": 0.05}}, {"quantity": "reaction energy", "definition": "The energy of the path's end less that of the reactants apart. It's negative where the step releases energy. The product is the minimum in which this path ends, and may not be the lowest.", "eV": {"r²SCAN+rVV10": -6.79, "rev-vdW-DF2": -5.97, "RPBE": -3.97}, "agreement": "The slab's 2 methods with dispersion agree on the sign, and span 0.82 eV, or 12% of r²SCAN+rVV10's value. RPBE, without dispersion, has the same sign as r²SCAN+rVV10.", "zero_point_term_to_add_eV": {"r²SCAN+rVV10": 0.05}}], "rate_constants": {"about": "log₁₀ of rates in s⁻¹ over one saddle at one site, by harmonic transition-state theory. Each takes its method's energies, and r²SCAN+rVV10's quantum vibrations of the atoms that the zero-point terms cover, with those under 50 cm⁻¹ raised to that. The spread is that of the methods with dispersion. It isn't the whole error, since tunnelling, other paths, anharmonic motion and the other atoms' entropy are left out. None is given where a barrier is too low for the theory, or from a molecule that the method binds by under 3kT. They haven't been checked against measurements, and aren't rates of growth or etching.", "tables": [{"of": "From the path's start over the saddle. The molecule can desorb instead, so this doesn't rank gases by how readily they react.", "rates": [{"celsius": 100, "log10_per_second": {"r²SCAN+rVV10": 0.1, "rev-vdW-DF2": 1.2, "RPBE": 0.9}, "spread_in_decades": 1.1}, {"celsius": 200, "log10_per_second": {"r²SCAN+rVV10": 2.8, "rev-vdW-DF2": 3.7, "RPBE": 3.4}, "spread_in_decades": 0.9}, {"celsius": 300, "log10_per_second": {"r²SCAN+rVV10": 4.6, "rev-vdW-DF2": 5.3, "RPBE": 5.1}, "spread_in_decades": 0.7}, {"celsius": 400, "log10_per_second": {"r²SCAN+rVV10": 5.8, "rev-vdW-DF2": 6.4, "RPBE": 6.2}, "spread_in_decades": 0.6}]}, {"of": "Backwards from the path's end over the saddle.", "rates": [{"celsius": 100, "log10_per_second": {"r²SCAN+rVV10": -3.0, "rev-vdW-DF2": -2.7, "RPBE": -0.8}, "spread_in_decades": 0.3}, {"celsius": 200, "log10_per_second": {"r²SCAN+rVV10": 0.4, "rev-vdW-DF2": 0.6, "RPBE": 2.1}, "spread_in_decades": 0.2}, {"celsius": 300, "log10_per_second": {"r²SCAN+rVV10": 2.5, "rev-vdW-DF2": 2.7, "RPBE": 3.9}, "spread_in_decades": 0.2}, {"celsius": 400, "log10_per_second": {"r²SCAN+rVV10": 4.0, "rev-vdW-DF2": 4.2, "RPBE": 5.2}, "spread_in_decades": 0.2}]}]}, "notes": ["A separate search over sites and conformers found no product of this equation alone that lies more than 0.05 eV below this path's.", "rev-vdW-DF2's values are less sure, since the program warned of the path's start and the saddle (density in vacuum).", "RPBE's values are less sure, since the program warned of the path's start and the saddle (density in vacuum)."], "states": {"about": "All of these are r²SCAN+rVV10's, unless a key names another method. An atom's number is its place in the cell, and a bonded neighbour is any atom within about 1.3 times the sum of the covalent radii, which at a saddle can be a mere contact. Energies count from the surface before the step, with any arriving gas far away. An imaginary wavenumber is from DFT's curvature along a direction that the optimiser's model gave, so its size is a lower limit. Atoms' moments are Hirshfeld's. Where a molecule has no bound empty level, its LUMO is a state of its box. A d band's centre is taken from 10 eV below the Fermi level to 5 eV above. The dipole is the whole cell's, and is positive where its positive end is on top.", "in_order": [{"state": "the surface before the step", "is": "a minimum", "bonded_neighbours_Å": {"Ti90": "N77 2.00, N99 2.12, N100 2.12, N98 2.12, N103 2.12"}, "bader_charges_e": {"Ti90": 1.84}, "work_function_eV": 2.79, "d_band_centres_from_the_fermi_level_eV": {"Ti90": 0.6}, "dipole_e_Å": -0.14}, {"state": "the arriving gas", "is": "a molecule of MoCl₅", "lengths_Å": {"Mo105–Cl106": 2.24}, "bonded_neighbours_Å": {"Mo105": "Cl110 2.22, Cl109 2.23, Cl106 2.24, Cl108 2.31, Cl107 2.31", "Cl106": "Mo105 2.24"}, "bader_charges_e": {"Mo105": 2.08, "Cl106": -0.39}, "moments_muB": {"molecule": 1.0, "Mo105": 0.79}, "homo_lumo_gap_eV": {"r²SCAN+rVV10": 0.49}}, {"state": "the path's start", "is": "a minimum", "energy_eV": -6.57, "lengths_Å": {"Mo105–Cl106": 2.45, "Cl106–Ti90": 2.42}, "bonded_neighbours_Å": {"Ti90": "N98 2.10, N99 2.13, N103 2.13, N77 2.14, N100 2.16, Cl106 2.42", "Mo105": "N100 2.23, Cl109 2.34, Cl106 2.45, Cl110 2.45, Cl108 2.45, Cl107 2.45", "Cl106": "Ti90 2.42, Mo105 2.45"}, "bader_charges_e": {"Ti90": 1.89, "Mo105": 1.62, "Cl106": -0.62, "sum over the atoms from the gas": -1.43}, "moments_muB": {"cell": 1.13, "Ti90": -0.12, "Mo105": 1.67, "Cl106": 0.06}, "work_function_eV": 5.15, "dipole_e_Å": -1.69, "other_bonds_since_the_reactants": "Ti87–Cl108, Ti88–Cl110, Ti91–Cl107 and N100–Mo105 formed"}, {"state": "the saddle", "is": "a saddle", "energy_eV": -5.63, "lengths_Å": {"Mo105–Cl106": 3.46, "Cl106–Ti90": 2.82}, "imaginary_wavenumber_per_cm": 64, "bonded_neighbours_Å": {"Ti90": "N103 2.11, N98 2.11, N100 2.17, N99 2.18, N77 2.19, Cl106 2.82", "Mo105": "N100 2.21, Cl109 2.30, Cl107 2.42, Cl110 2.44, Cl108 2.46", "Cl106": "Ti81 2.47, Ti90 2.82"}, "bader_charges_e": {"Ti90": 1.79, "Mo105": 1.38, "Cl106": -0.67, "sum over the atoms from the gas": -1.67}, "moments_muB": {"cell": 0.81, "Ti90": -0.23, "Mo105": 1.25, "Cl106": 0.0}, "work_function_eV": 4.99, "dipole_e_Å": -1.58, "other_bonds_since_the_reactants": "Ti81–Cl106, Ti87–Cl108, Ti88–Cl110, Ti91–Cl107 and N100–Mo105 formed"}, {"state": "the path's end", "is": "a minimum", "energy_eV": -6.79, "lengths_Å": {"Mo105–Cl106": 5.2, "Cl106–Ti90": 4.05}, "bonded_neighbours_Å": {"Ti90": "N98 2.06, N103 2.13, N77 2.13, N99 2.14, N100 2.19, Cl109 2.45", "Mo105": "N100 2.03, Cl108 2.41, Cl109 2.41, Cl110 2.41, Cl107 2.44", "Cl106": "Ti81 2.32"}, "bader_charges_e": {"Ti90": 1.89, "Mo105": 1.39, "Cl106": -0.66, "sum over the atoms from the gas": -1.78}, "moments_muB": {"cell": 0.89, "Ti90": -0.03, "Mo105": 1.1, "Cl106": 0.0}, "work_function_eV": 4.51, "dipole_e_Å": -1.27, "other_bonds_since_the_reactants": "Ti81–Cl106, Ti87–Cl108, Ti88–Cl110, Ti90–Cl109, Ti91–Cl107 and N100–Mo105 formed"}]}, "structures": {"about": "Positions in Å of the reacting groups and the atoms that hold them, with the vacuum along +z. The slab is periodic in its plane, so two bonded atoms may be printed a cell apart. The minima and saddles are r²SCAN+rVV10's.", "the path's start": "N77 5.80 3.32 10.27; Ti81 8.29 1.65 12.23; Ti87 3.27 4.96 12.42; Ti88 4.96 7.50 12.42; Ti90 5.81 3.27 12.42; Ti91 7.50 5.81 12.42; N98 6.22 1.21 12.32; N99 3.71 2.88 12.33; N100 5.39 5.38 12.44; N103 7.89 3.71 12.33; Mo105 5.39 5.38 14.67; Cl106 5.87 2.99 14.82; Cl107 7.78 5.86 14.82; Cl108 2.99 4.90 14.82; Cl109 5.39 5.39 17.01; Cl110 4.91 7.78 14.82", "the saddle": "N77 5.80 3.32 10.30; Ti81 8.28 1.65 12.38; Ti87 3.29 4.94 12.40; Ti88 4.96 7.51 12.38; Ti90 5.87 3.27 12.48; Ti91 7.49 5.80 12.44; N98 6.17 1.19 12.25; N99 3.73 2.86 12.34; N100 5.39 5.38 12.39; N103 7.91 3.76 12.24; Mo105 5.54 5.14 14.58; Cl106 7.38 2.21 14.61; Cl107 7.87 5.78 14.81; Cl108 3.13 4.73 14.81; Cl109 5.66 4.34 16.74; Cl110 4.97 7.50 14.81", "the path's end": "N77 5.80 3.32 10.28; Ti81 8.32 1.64 12.48; Ti87 3.26 4.97 12.43; Ti88 4.96 7.51 12.43; Ti90 5.81 3.24 12.40; Ti91 7.53 5.82 12.40; N98 6.22 1.22 12.33; N99 3.71 2.89 12.32; N100 5.39 5.38 12.37; N103 7.88 3.71 12.33; Mo105 5.26 5.45 14.40; Cl106 8.57 1.46 14.78; Cl107 7.63 5.85 14.85; Cl108 2.94 5.01 14.87; Cl109 5.67 3.12 14.85; Cl110 4.87 7.78 14.87"}, "notes_on_the_results": {"doubts": ["The program warned of the electronic state or energy of the path's start (density in vacuum).", "The program warned of the electronic state or energy of the saddle (density in vacuum)."]}, "run_times": ["search for the step's paths with the learned potential PET-MAD and D3(BJ) (110 atoms): 2,644 s on 16 vCPUs (AMD EPYC).", "first guesses at the step's saddles with the learned potential PET-MAD and D3(BJ) (110 atoms): 254 s on 16 vCPUs (AMD EPYC).", "searches for saddles and their ends with a learned potential, and not DFT, 3 runs (110 atoms): 25 to 189 s each on one shared H100.", "turning groups about their bonds, with no energies: 2 s on 4 vCPUs (AMD EPYC).", "relaxations with a learned potential, and not DFT, 2 runs (110 atoms): 40 to 53 s each on one shared H100.", "checks of the proposed structures with the learned potential PET-MAD and D3(BJ), 2 runs (110 atoms): 22 to 104 s each on 8 vCPUs (AMD EPYC, Intel Xeon).", "r²SCAN+rVV10 relaxation in our DFT code, with the learned potential PET-MAD choosing the steps (104 atoms): 167 s on 16 vCPUs (AMD EPYC).", "r²SCAN+rVV10 single point in our DFT code, with a search for lower electronic states (104 atoms): 756 s on 16 vCPUs (AMD EPYC).", "r²SCAN+rVV10 relaxation of a molecule in our DFT code, with the learned potential PET-MAD choosing the steps (6 atoms): 71 s on 8 vCPUs (AMD EPYC).", "r²SCAN+rVV10 single point of a molecule in our DFT code, with a search for lower electronic states (6 atoms): 48 s on 8 vCPUs (AMD EPYC).", "r²SCAN+rVV10 search for saddles and their ends in our DFT code, with the learned potential PET-MAD choosing the steps (110 atoms): 9,284 s on 32 vCPUs (Intel Xeon).", "r²SCAN+rVV10 single point in our DFT code, with a search for lower electronic states, 8 runs (110 atoms): 281 to 425 s each on 32 vCPUs (AMD EPYC, Intel Xeon).", "r²SCAN+rVV10 relaxation in our DFT code, with the learned potential PET-MAD choosing the steps, 5 runs (110 atoms): 482 to 634 s each on 32 vCPUs (Intel Xeon).", "search for the lowest product with the learned potential PET-MAD and D3(BJ) (110 atoms): 610 s on 16 vCPUs (AMD EPYC).", "rev-vdW-DF2 single point of a molecule in our DFT code, with a search for lower electronic states (6 atoms): 30 s on 8 vCPUs (AMD EPYC).", "RPBE single point of a molecule in our DFT code, with a search for lower electronic states (6 atoms): 20 s on 8 vCPUs (AMD EPYC).", "rev-vdW-DF2 single point in our DFT code, with a search for lower electronic states (104 atoms): 488 s on 16 vCPUs (AMD EPYC).", "RPBE single point in our DFT code, with a search for lower electronic states (104 atoms): 362 s on 16 vCPUs (AMD EPYC).", "rev-vdW-DF2 single points on 3 structures in our DFT code, with a search for lower electronic states (110 atoms): 712 s on 32 vCPUs (AMD EPYC).", "RPBE single points on 3 structures in our DFT code, with a search for lower electronic states (110 atoms): 1,000 s on 32 vCPUs (Intel Xeon).", "r²SCAN+rVV10 force constants by finite differences in our DFT code, 3 runs (110 atoms): 3,440 to 3,711 s each on 32 vCPUs (AMD EPYC).", "r²SCAN+rVV10 force constants by finite differences in our DFT code (6 atoms): 450 s on 8 vCPUs (Intel Xeon).", "r²SCAN+rVV10 force constants by finite differences in our DFT code (104 atoms): 1,974 s on 16 vCPUs (AMD EPYC)."]}